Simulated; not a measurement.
{"formula": "V2Te2O9", "space_group": "Fdd2", "property": "electric field gradients and quadrupole couplings", "method": {"name": "r²SCAN", "program": "dft", "known_error": "In our tests on 74 crystals, 83 quadrupole couplings of various elements lay typically 10% from the measured ones, and within 25% four times in five, though small ones can be far off."}, "notes": ["The gradients are for atoms at rest. Vzz is the tensor's principal value of largest size. A coupling is the size of eQVzz/h, for the isotope's tabulated quadrupole moment Q (Stone, IAEA, INDC(NDS)-0833, 2021). A site's number counts its element's sites in the structure's order.", "Spin–orbit coupling is left out, which can move the gradients at and beside Te. In our tests it moved some heavy elements' by next to nothing, and Bi's in Bi₂Se₃ by over half.", "The remaining notes are on the crystal's structure and ground state.", "In our tests on thirteen oxides of pentavalent V, the gap in r²SCAN was from 13% narrower than the measured one to 30% wider, and more often wider."], "structure": {"cell": {"a": 6.82, "b": 28.246, "c": 7.191}, "sites": [["V", "16b", 0.0518, 0.1594, 0], ["Te", "16b", 0.0668, 0.2024, 0.4535], ["O", "8a", 0, 0, 0.1203], ["O", "16b", 0.0036, 0.0961, 0.2053], ["O", "16b", 0.0221, 0.3055, 0.7089], ["O", "16b", 0.035, 0.108, 0.8248], ["O", "16b", 0.1053, 0.2022, 0.8634]], "relaxed_in": "r²SCAN", "starting_structure": "a measured one from the Crystallography Open Database"}, "values": {"sites": {"V": {"Vzz_1e21_V_per_m2": -1.67, "asymmetry": 0.36, "Vzz_axis": "at 48° to its shortest bond (to O)", "isotope": "51V", "quadrupole_coupling_size_MHz": 2.1, "highest_NQR_line_MHz": 0.445}, "Te": {"Vzz_1e21_V_per_m2": -48.7, "asymmetry": 0.29}, "O1": {"Vzz_1e21_V_per_m2": 13.1, "asymmetry": 0.55, "isotope": "17O", "quadrupole_coupling_size_MHz": 8.12, "highest_NQR_line_MHz": 2.32}, "O2": {"Vzz_1e21_V_per_m2": 11.9, "asymmetry": 0.4, "isotope": "17O", "quadrupole_coupling_size_MHz": 7.37, "highest_NQR_line_MHz": 2.15}, "O3": {"Vzz_1e21_V_per_m2": 11.8, "asymmetry": 0.26, "isotope": "17O", "quadrupole_coupling_size_MHz": 7.32, "highest_NQR_line_MHz": 2.17}, "O4": {"Vzz_1e21_V_per_m2": 1.48, "asymmetry": 0.23, "isotope": "17O", "quadrupole_coupling_size_MHz": 0.917, "highest_NQR_line_MHz": 0.272}, "O5": {"Vzz_1e21_V_per_m2": -1.78, "asymmetry": 0.68, "isotope": "17O", "quadrupole_coupling_size_MHz": 1.1, "highest_NQR_line_MHz": 0.307}}}, "ground_state": {"method": "r²SCAN", "program": "dft", "energy_above_hull_meV_per_atom": 0, "magnetic_order": "none"}, "notes_on_the_results": {"notes": ["By Löwdin's projections, V's d orbitals hold 3.20 electrons, and dxy + dx²−y² − (dxz + dyz)/2 − dz² is −0.10, with z along the axis of Vzz. These counts move charge from anions to cations, so they compare only between sites with like neighbours, and to about 0.03 electron. A positive imbalance makes Vzz more positive, but uneven p orbitals, which aren't counted, often outweigh it."]}, "run_times": {"this_property": ["r²SCAN single point with electric field gradients (26 atoms, 128 k-points): 20 s on 16 vCPUs (AMD EPYC).", "r²SCAN single point (26 atoms, 128 k-points): 37 s on 16 vCPUs (AMD EPYC).", "Together these used 15 vCPU-minutes."]}}